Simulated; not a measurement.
{"formula": "Li3N", "space_group": "P6/mmm", "property": "relaxed structure and ground state", "method": {"name": "B3LYP", "program": "dft", "in_general": "The crystal is relaxed with density functional theory in a plane-wave PAW code, using B3LYP, a hybrid functional that was fitted to molecules, with a fifth of exact exchange, with spin. DFT starts from a learned potential's guess (PET-MAD or PET-OMat) where that lies near the starting structure, and from the starting structure too where the guess goes far. A few collinear magnetic orders are tried wherever a moment survives, and the relaxation keeps the starting symmetry unless such an order lowers it. All this is at 0 K, for perfectly ordered crystals, without zero-point energy, spin–orbit coupling, a Hubbard U or long-range dispersion forces. Here r²SCAN relaxes each crystal first and searches its magnetic orders. B3LYP then relaxes it again on a coarser k-mesh, and its energy is corrected to the usual mesh by the change that r²SCAN shows between the two. In HSE06, where we tested it, that leaves an error of about 2 meV per atom in an insulator, and up to 20 in a metal. Where both functionals give a crystal no moments and a gap of over 0.15 eV, and r²SCAN shows that the coarser mesh displaces its structure, that is corrected in the same way."}, "values": {"volume_Å3_per_atom": 10.8, "density_g_per_cm3": 1.34, "formation_energy_eV_per_atom": -0.548, "band_gap_eV": 2.67, "least_direct_gap_eV": 2.92, "magnetic_order": "none"}, "structure": {"cell": {"a": 3.603, "c": 3.842}, "sites": [["Li", "1a", 0, 0, 0], ["Li", "2d", "1/3", "2/3", 0.5], ["N", "1b", 0, 0, 0.5]], "relaxed_in": "B3LYP", "starting_structure": "a measured one from the Crystallography Open Database", "before_relaxation": {"space_group": "P6/mmm", "cell": {"a": 3.677, "c": 3.88}, "sites": [["Li", "1a", 0, 0, 0], ["Li", "2d", "1/3", "2/3", 0.5], ["N", "1b", 0, 0, 0.5]]}}, "measured": ["Measured at an unlisted temperature: a = 3.677 Å and c = 3.880 Å (Cabana et al., Inorganic Chemistry, 2004; COD 4311893). The relaxed volume is 4.9% smaller."], "notes_on_the_results": {"notes": ["Relaxed Li₃N: space group P6/mmm, 4 atoms in the primitive cell, 10.80 Å³ per atom, 1.34 g/cm³", "Neighbours: Li1 has 2 N at 1.92 Å (180° apart). Li2 has 3 Li at 2.08 Å and 3 N at 2.08 Å. N has 8 Li (2 at 1.92 and 6 at 2.08 Å) [NLi₈ hexagonal bipyramid].", "Formation energy: −0.548 eV per atom, from bcc Li (space group Im-3m) and N₂ molecules.", "Magnetism: no moments.", "r²SCAN had relaxed the crystal to 10.88 Å³ per atom.", "Band gap (B3LYP): 2.67 eV, indirect, from A to L. The least direct gap is 2.92 eV, at Γ. On this structure r²SCAN's gap is 1.51 eV, from A to Γ, and its least direct gap is 1.72 eV."]}, "run_times": {"this_calculation": ["r²SCAN single point, 4 runs (4 atoms): from 1 s (10×10×10 k-mesh) to 5 s (294 k-points, spin-polarised) on 4 vCPUs (Intel Xeon), summing to 9 s.", "r²SCAN relaxation (4 atoms, 294 k-points, 4 steps): 3 s on 4 vCPUs (Intel Xeon Platinum 8124M).", "B3LYP relaxation (4 atoms, 5×5×5 k-mesh, 4 steps): 8 s on 16 vCPUs (Intel Xeon).", "r²SCAN single point with band energies, 2 runs (4 atoms, 294 k-points): 1 s (bands at 12 k-points) and 2 s (bands at 128 k-points) on 4 vCPUs (Intel Xeon).", "B3LYP single point with band energies (4 atoms, 294 k-points, bands at 2 k-points): 5 s on 16 vCPUs (Intel Xeon).", "Together these used 4.5 vCPU-minutes."]}}